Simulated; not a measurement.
{"subject": "Diffusion of one Mo adatom on Co(10-10)", "series": ["Adatoms on Co(10-10), in which the adatom changes", "Mo adatoms on metals' hcp (10-10) faces, in which the substrate's metal changes"], "substrate": "The cell has Co₆₄ and one adatom, in 10.06 × 8.18 Å at 90°, and is 23.1 Å high. It was cut from the hcp crystal (a = 2.516 Å in RPBE, and r²SCAN+rVV10's c/a of 1.626), with close-packed rows along x, and its lowest 24 atoms are held. In RPBE the slab's moments of over 0.3 μB are all parallel. The clean slab was relaxed in each semilocal method, also from one random shake, which found nothing lower by over 0.02 eV. No other reconstruction was tried, whatever the real face does.", "method": {"RPBE": "Plane-wave PAW in the DFT code, with a cutoff of 420 eV (the middle of a smooth one), 3 × 4 k-points shifted off Γ, Gaussian smearing of 0.15 eV extrapolated to zero, and a dipole correction. Spin is collinear, with a free moment. Each site and saddle is converged to 0.03 eV/Å on DFT's own forces, and each saddle's DFT curvature along its path is negative or nearly zero, unless a doubt says otherwise. Forces had an SCF tolerance of 1e-6 eV an atom, which is looser than the default. Each energy had the default, and the program's search for lower electronic states. In a magnetic slab that search keeps the order of the slab's moments.", "r²SCAN+rVV10": "Converged in the same way at its own lattice constant (-2.1%), with a cutoff of 510 eV. Its points began at RPBE's, and it had no search of its own for other sites or paths.", "search": "The learned potential PET-OMat-S v1.0.0, corrected to this case's 35 RPBE points, proposed the structures. From 8 unlike places it found 1 site and traced 2 paths between sites, and 1 exchange with one surface atom, of which DFT followed the lowest if it came within about 0.6 eV of the hops. Every energy here is DFT's, but which sites a saddle joins, and the stability of each point in other directions, rest on that corrected potential.", "left_out": "The energies have no zero-point or thermal part, and no spin–orbit coupling. The cell is neutral, and the surface has no defects but those named."}, "known_errors": ["Against 87 measured barriers on flat faces, mostly of metals, r²SCAN+rVV10's median error is 26% (0.08 eV), more often too high than too low, which misses our mark of 20%. Between cases that share an adatom or a substrate and differ by over 0.1 eV, it has the right order in 169 of 186 pairs, with a mean error of 47% of the mean difference. The measurements have errors too, and those of different laboratories sometimes differ severalfold. On the 67 that all three have, the median errors are 25% in r²SCAN+rVV10, 26% in PBEsol and 19% in RPBE.", "Against 26 measured adsorption energies of metal atoms, nearly all on metals, r²SCAN+rVV10's median error is 26% (0.53 eV; always guessing the measured median gives 15%), and it binds too strongly in 21. That misses our mark of 10%.", "A harder search from other starts, begun on another potential, was made for 24 random cases of this sort. It changed none of 31 barriers by over 0.03 eV, and 2 more had a value in only one of the searches. Rearranged structures are only met by chance, and it met one over 0.1 eV below the usual search's lowest in 1 of those cases. In one its lowest site was 1.6 eV (20%) higher.", "In 15 random cases on flat metals, two more layers with a finer k-mesh and more vacuum changed barriers by a mean of 0.01 eV (2% of their mean size) and at most 0.03 eV, and adsorption energies by a mean of 0.04 eV (1% or less of their mean size) and at most 0.14 eV. In 1 case the larger cell gave no barrier. In one more the two cells' lowest sites were unlike structures, 2.8 eV apart.", "In 11 random cases on flat metals, a wider cell changed barriers by a mean of 0.01 eV (3% of their mean size) and at most 0.07 eV, and adsorption energies by a mean of 0.04 eV (1% of their mean size) and at most 0.11 eV. In one more the two cells' lowest sites were unlike structures, 1.1 eV apart."], "meanings": "An adsorption energy is from the clean slab and the free atom, and is negative where the atom binds. A barrier for hopping is the highest saddle on the lowest route that was found from the adatom's lowest site to a copy of it, less that site's energy. A structure counts as rearranged, and not as a site, if an atom of the slab has left its place, or if the adatom lies over 2 Å below where it would touch the slab from above (by covalent radii). In an exchange the adatom takes a surface atom's place, and that atom becomes the adatom. Its barrier also counts from the lowest site.", "doubts": ["Some of these results are doubtful; see the notes after them."], "energies_eV": {"barrier for hopping, in the easiest direction": {"RPBE": 0.246, "r²SCAN+rVV10": 0.047}, "barrier for hopping, in any other direction": {"RPBE": 1.177, "r²SCAN+rVV10": 0.994}, "barrier for exchange with a surface atom": {"RPBE": 0.892, "r²SCAN+rVV10": 0.773}, "adsorption energy": {"RPBE": -3.822, "r²SCAN+rVV10": -3.614}}, "rates_per_second": {"about": "At 25, 100, 250 and 400 °C, for crossing one copy of that saddle from the site that its barrier counts from, by transition-state theory with no tunnelling or recrossing. Every method takes RPBE's prefactors, which treat the adatom alone, on a held slab, as a quantum harmonic oscillator. The prefactors haven't been checked against measurements, and an error of 0.1 eV in a barrier changes a rate 49-fold at 25 °C and 5.6-fold at 400 °C.", "hopping, in the easiest direction": {"prefactor": "5.4e12, 5.4e12, 5.3e12, 5.3e12 (from vibrations of 2.6, 2.7 and 5.8 THz at the site, and 1.4 and 5.4 THz across the saddle)", "note": "The barrier is under 3 kT from 25 °C in r²SCAN+rVV10. The motion is then no longer by separate hops, and the rate is only a scale.", "RPBE": "3.8e8, 2.6e9, 2.3e10, 7.7e10", "r²SCAN+rVV10": "8.7e11, 1.2e12, 1.9e12, 2.4e12", "fastest_over_slowest": "2.3e3, 4.9e2, 83, 31"}, "hopping, in any other direction": {"prefactor": "1.9e12, 1.9e12, 1.9e12, 1.9e12 (from vibrations of 2.6, 2.7 and 5.8 THz at the site, and 4.1 and 5.2 THz across the saddle)", "RPBE": "2.5e-8, 2.5e-4, 8.9e0, 3.0e3", "r²SCAN+rVV10": "3.1e-5, 7.3e-2, 5.1e2, 7.0e4"}, "exchange with a surface atom": {"prefactor": "5.4e12, 5.4e12, 5.3e12, 5.3e12 (assumed to be that for hopping in the easiest direction, so these rates may be tenfold off or more)", "RPBE": "4.5e-3, 4.8e0, 1.4e4, 1.1e6", "r²SCAN+rVV10": "4.6e-1, 1.9e2, 1.9e5, 8.7e6"}}, "routes_in_RPBE": {"barrier for hopping, in the easiest direction": "The route runs along the close-packed rows. On the corrected potential the route has 1 move, of 2.5 Å, and advances by (2.5, 0.0) Å.", "barrier for hopping, in any other direction": "The route runs across the close-packed rows. On the corrected potential the route has 1 move, of 4.1 Å, and advances by (0.0, -4.1) Å.", "barrier for exchange with a surface atom": "On the corrected potential the Co atom that is pushed out ends 4.2 Å from where the adatom was, across the close-packed rows."}, "sites_and_saddles_in_RPBE": {"lowest site": {"place": "a long bridge, in the trough", "nearest_neighbours_A": "2 Co at 2.31, 2 Co at 2.37", "height_over_the_clean_slab's_outermost_atom_A": 1.25, "most_displaced_atom_of_the_slab": "Co, by 0.08 Å", "adatom's_Bader_charge_e": 0.34, "adatom's_Hirshfeld_moment_muB_along_the_top_layer's": -1.04, "change_in_the_work_function_eV": -0.58, "atoms_around_the_adatom_A": "Mo 0.00 0.00 0.00; Co 1.33 0.00 -1.88; Co -1.33 0.00 -1.88; Co 0.00 -2.03 -1.23; Co 0.00 2.03 -1.23; Co 2.49 2.05 -1.20; Co 2.49 -2.05 -1.21; Co -2.49 2.05 -1.21; Co -2.49 -2.05 -1.21; Co 0.00 0.00 -4.07; Co 1.27 -2.04 -3.34; Co 1.27 2.04 -3.34; Co -1.28 2.04 -3.34; Co -1.27 -2.04 -3.34"}, "saddle of the hop in the easiest direction": {"energy_over_the_lowest_site_eV": 0.246, "place": "a hollow of the trough", "nearest_neighbours_A": "1 Co at 2.19, 2 Co at 2.58", "height_over_the_clean_slab's_outermost_atom_A": 1.28, "most_displaced_atom_of_the_slab": "Co, by 0.29 Å", "adatom's_Bader_charge_e": 0.33, "adatom's_Hirshfeld_moment_muB_along_the_top_layer's": -1.41, "change_in_the_work_function_eV": -0.47, "adatom's_rough_share_of_the_motion_along_the_path": 0.94, "atoms_around_the_adatom_A": "Mo 0.00 0.00 0.00; Co 0.07 0.00 -2.19; Co -1.16 -1.96 -1.20; Co -1.16 1.97 -1.20; Co 1.29 -1.96 -1.19; Co 1.29 1.96 -1.19; Co -2.46 0.00 -1.85; Co 2.58 0.00 -1.85; Co 0.07 -2.08 -3.37; Co 0.07 2.09 -3.37"}, "saddle of the hop in another direction": {"energy_over_the_lowest_site_eV": 1.177, "place": "a short bridge, on a row", "nearest_neighbours_A": "2 Co at 2.13", "height_over_the_clean_slab's_outermost_atom_A": 1.56, "most_displaced_atom_of_the_slab": "Co, by 0.18 Å", "adatom's_Bader_charge_e": 0.36, "adatom's_Hirshfeld_moment_muB_along_the_top_layer's": -1.52, "change_in_the_work_function_eV": -0.8, "adatom's_rough_share_of_the_motion_along_the_path": 0.83, "atoms_around_the_adatom_A": "Mo 0.00 0.00 0.00; Co -1.44 0.00 -1.57; Co 1.44 0.00 -1.57; Co 0.00 -2.00 -2.06; Co 0.00 2.01 -2.06; Co 0.00 0.00 -3.64; Co 2.54 -2.05 -2.19; Co -2.54 -2.05 -2.19; Co 2.54 2.06 -2.19; Co -2.54 2.06 -2.19; Co 3.80 0.00 -1.59; Co -3.80 0.00 -1.59"}, "saddle of the exchange": {"energy_over_the_lowest_site_eV": 0.892, "nearest_neighbours_A": "2 Co at 2.25, 1 Co at 2.27", "height_over_the_clean_slab's_outermost_atom_A": 0.96, "most_displaced_atom_of_the_slab": "Co, by 1.23 Å, with its neighbours 1 Mo at 2.27, 2 Co at 2.29 Å", "adatom's_Bader_charge_e": 0.41, "adatom's_Hirshfeld_moment_muB_along_the_top_layer's": -1.22, "change_in_the_work_function_eV": -0.33, "adatom's_rough_share_of_the_motion_along_the_path": 0.21, "atoms_around_the_adatom_A": "Mo 0.00 0.00 0.00; Co -1.34 0.82 -1.61; Co 1.34 0.82 -1.61; Co 0.00 -2.26 -0.17; Co -2.39 -1.31 -0.88; Co 2.40 -1.31 -0.88; Co 0.00 2.81 -0.92; Co -1.24 -1.31 -2.99; Co 1.24 -1.31 -2.99; Co 0.00 0.72 -3.77; Co -2.52 2.78 -0.93; Co 2.52 2.78 -0.93; Co -1.34 -3.43 -1.63; Co 1.34 -3.43 -1.63; Co -3.78 0.71 -1.57; Co 3.78 0.71 -1.57"}, "end of the exchange": {"nearest_neighbours_A": "1 Co at 2.50, 1 Co at 2.51, 2 Co at 2.52, 3 Co at 2.56, 1 Co at 2.57, 1 Co at 2.59", "height_over_the_clean_slab's_outermost_atom_A": 0.09, "most_displaced_atom_of_the_slab": "Co, by 2.57 Å, with its neighbours 1 Co at 2.33, 1 Co at 2.35, 1 Co at 2.38, 1 Mo at 2.56 Å", "place": "in the place of the atom that it pushed out", "adatom's_Bader_charge_e": 0.42, "adatom's_Hirshfeld_moment_muB_along_the_top_layer's": -0.95, "change_in_the_work_function_eV": -0.29, "atoms_around_the_adatom_A": "Mo 0.00 0.00 0.00; Co 1.30 2.02 -0.71; Co -1.30 2.02 -0.71; Co 1.27 -0.05 -2.17; Co -1.27 -0.05 -2.17; Co -2.56 -0.04 -0.05; Co 2.56 -0.04 -0.06; Co -0.06 -2.24 1.24; Co 1.32 -2.10 -0.69; Co -1.33 -2.10 -0.71; Co 0.00 2.00 -2.86; Co 0.00 -2.08 -2.88; Co 0.00 4.01 -0.09"}}, "clean_surface": {"work_function_eV": {"RPBE": 4.54, "r²SCAN+rVV10": 4.82}, "top_layer's_d_band_centre_from_the_Fermi_level_eV": {"RPBE": {"Co": -1.37}}, "largest_Hirshfeld_moment_of_an_atom_muB": {"RPBE": 1.88, "r²SCAN+rVV10": 1.96}}, "free_atom": {"moment_muB": {"RPBE": 6.0, "r²SCAN+rVV10": 6.0}}, "notes_on_the_results": {"doubts": ["At the saddle of the hop in the easiest direction the curvature along the estimated path is +0.27 eV/Å² in RPBE, so it may be a shallow dip beside a slightly higher saddle."]}, "run_times": ["r²SCAN+rVV10 relaxation of a bulk metal in the DFT code (2 atoms): 14 s on 8 vCPUs (AMD EPYC).", "r²SCAN+rVV10 relaxation of a clean slab (64 atoms): 392 s on 16 vCPUs (AMD EPYC).", "RPBE relaxation of a bulk metal in the DFT code (2 atoms): 13 s on 8 vCPUs (AMD EPYC).", "RPBE relaxation of a clean slab, 2 runs (64 atoms): 38 to 169 s each on 16 vCPUs (AMD EPYC).", "search for sites and paths on the learned potential PET-OMat-S v1.0.0 (65 atoms): 120 s on 8 vCPUs (AMD EPYC).", "RPBE single points that steer the search in the DFT code, 3 runs (65 atoms): 300 to 486 s each on 16 vCPUs (AMD EPYC).", "search for sites and paths on the learned potential PET-OMat-S v1.0.0, corrected to the DFT points so far, 7 runs (65 atoms): 99 to 594 s each on 8 vCPUs (AMD EPYC, Intel Xeon).", "RPBE points that settle a minimum, and its search for lower states, in the DFT code, 2 runs (65 atoms): 354 to 495 s each on 16 vCPUs (AMD EPYC).", "RPBE points that settle a saddle, and its search for lower states, in the DFT code, 4 runs (65 atoms): 561 to 1,930 s each on 16 vCPUs (AMD EPYC, Intel Xeon).", "RPBE single point of a clean slab, with the search for lower states, in the DFT code (64 atoms): 175 s on 16 vCPUs (AMD EPYC).", "RPBE states of a free atom in the DFT code (1 atoms): 9 s on 8 vCPUs (AMD EPYC).", "RPBE single points for the adatom's vibrations in the DFT code, 3 runs (65 atoms): 278 to 583 s each on 16 vCPUs (AMD EPYC, Intel Xeon).", "r²SCAN+rVV10 single point of a clean slab, with the search for lower states, in the DFT code (64 atoms): 408 s on 16 vCPUs (AMD EPYC).", "r²SCAN+rVV10 states of a free atom in the DFT code (1 atoms): 32 s on 8 vCPUs (AMD EPYC).", "r²SCAN+rVV10 points that settle a minimum, and its search for lower states, in the DFT code (65 atoms): 1,918 s on 16 vCPUs (Intel Xeon).", "r²SCAN+rVV10 points that settle a saddle, and its search for lower states, in the DFT code, 3 runs (65 atoms): 830 to 3,246 s each on 16 vCPUs (AMD EPYC, Intel Xeon)."]}